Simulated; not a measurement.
{"formula": "C8H20Br2CoO6", "space_group": "P-1", "property": "magnetic ground state among collinear orders", "method": {"name": "r²SCAN+rVV10", "program": "dft", "known_error": "On insulators without a U in our tests, it told rightly whether a magnet has a net moment or is an antiferromagnet in 124 of 135, missed measured ordered moments by 0.4 μB on average, and gave an order to 9 of 22 that really have none. Its competing phases and elements may have used any of our builds. Put on one zero, their energies agreed within 0.13 meV per atom in nine of ten, but about one magnetic run in fifty ended in another state."}, "notes": ["The moments are spins alone, and a site's is that within a sphere whose radius is about 0.4 of its atom's shortest bond.", "Without a U, the gap in r²SCAN+rVV10 of a compound with moments on an open d shell can be several times too narrow."], "caution": "Some of these results are doubtful; see the notes after them.", "values": {"magnetic_order": "ferromagnetic", "kind_of_order_is_decided_in_this_method": false, "net_moment_μB_per_formula_unit": 3.0, "magnetisation_T": 0.1, "site_moments_μB": {"Co": 2.55, "Br": 0.04}, "list_of_orders": [{"order": "spins opposed in none of the Co–Co pairs at 5.72 Å, none at 6.86 Å and all at 10.06 Å", "energy_meV_per_magnetic_atom": 0.0}, {"order": "parallel spins", "energy_meV_per_magnetic_atom": 0}, {"order": "spins opposed in none of the Co–Co pairs at 5.72 Å, all at 6.86 Å and all at 10.06 Å", "energy_meV_per_magnetic_atom": 0.1}, {"order": "spins opposed in none of the Co–Co pairs at 5.72 Å, all at 6.86 Å and none at 10.06 Å", "energy_meV_per_magnetic_atom": 0.1}, {"order": "spins opposed in all of the Co–Co pairs at 5.72 Å, all at 6.86 Å and none at 10.06 Å", "energy_meV_per_magnetic_atom": 0.1}]}, "structure": {"cell": {"a": 5.716, "b": 6.86, "c": 10.062, "alpha": 99.77, "beta": 102.04, "gamma": 111.76}, "sites": [["Co", "1a", 0, 0, 0], ["H", "2i", 0.1609, 0.2516, 0.7913], ["H", "2i", 0.1609, 0.4851, 0.9023], ["H", "2i", 0.2343, 0.6306, 0.3586], ["H", "2i", 0.2665, 0.9549, 0.2347], ["H", "2i", 0.2637, 0.7418, 0.5379], ["H", "2i", 0.3023, 0.1053, 0.6065], ["H", "2i", 0.3024, 0.2507, 0.4748], ["H", "2i", 0.3539, 0.5693, 0.1493], ["H", "2i", 0.4533, 1.0007, 0.1381], ["H", "2i", 0.4921, 0.3969, 0.2153], ["C", "2i", 0.2729, 0.3886, 0.8852], ["C", "2i", 0.332, 0.7779, 0.447], ["C", "2i", 0.3713, 0.1373, 0.5151], ["C", "2i", 0.4645, 0.4722, 0.1297], ["O", "2i", 0.2495, 0.9374, 0.4042], ["O", "2i", 0.2673, 0.9366, 0.1356], ["O", "2i", 0.3109, 0.2977, 0.0028], ["Br", "2i", 0.0981, 0.817, 0.7875]], "relaxed_in": "r²SCAN+rVV10", "starting_structure": "a measured one from the Crystallography Open Database"}, "ground_state": {"method": "r²SCAN+rVV10", "program": "dft", "energy_above_hull_meV_per_atom": 161}, "notes_on_the_results": {"notes": ["By their coarse meshes of k-points, the list's energies can be several meV off.", "The lowest orders that were compared lie within 1 meV per magnetic atom of each other, so in this method the crystal would order only below about 10 K, if at all, unless other pairs of spins couple more strongly.", "The magnetic order is undecided, since the lowest states are too close to rank with confidence. One of them has opposed spins and no net moment, and the values are for another.", "This is the lowest state found from nine collinear starts. The list's distances and energies, per Co, are from rougher runs with fewer k-points, on the structure relaxed from parallel spins. With the full k-points, and relaxed only where that promised a gain, the best other state lies within 0.1 meV per Co of it. In the rougher runs, an opposed order at +0.1 meV per Co has a gap in r²SCAN+rVV10 that is 0.07 eV wider than parallel spins'. The list leaves out further states, from +0.1 up.", "Other spin states of Co were relaxed from the one that is given, of a net 3 μB per Co, with any net moment held. They kept its symmetry, so another distortion could lower them. The state of 1 μB lies 582 meV per Co higher. Holding a net 5 μB per Co in place of 3 costs 5.4 eV with no atom moved, so that wasn't relaxed."]}}